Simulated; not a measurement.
{"formula": "Y3CuSi3", "space_group": "C2/m", "property": "magnetic ground state among collinear orders", "method": {"name": "r²SCAN", "program": "dft", "known_error": "On metals with no moment on V to Ni or in an f shell in our tests, it told rightly whether a magnet has a net moment or is an antiferromagnet in 4 of 7, gave moments to 7 of 18 that have no magnetic order, and made weak magnets' moments several times too large. Its competing phases and elements may have used any of our builds. Put on one zero, their energies agreed within 0.13 meV per atom in nine of ten, but about one magnetic run in fifty ended in another state."}, "notes": ["The moments are spins alone, and a site's is that within a sphere whose radius is about 0.4 of its atom's shortest bond.", "A label such as Y1 counts that element's sites, in the structure's order."], "caution": "Some of these results are doubtful; see the notes after them.", "values": {"magnetic_order": "antiferromagnetic", "kind_of_order_is_decided_in_this_method": true, "net_moment_μB_per_formula_unit": 0.0, "site_moments_μB": {"Y1": [0.04, -0.04], "Y2": [0.06, -0.06], "Y3": [0.12, -0.12]}, "list_of_orders": [{"order": "the ground state's order", "energy_meV_per_magnetic_atom": -7.6}, {"order": "no moments", "energy_meV_per_magnetic_atom": 0}]}, "structure": {"cell": {"a": 10.428, "b": 4.223, "c": 13.632, "beta": 110.77}, "sites": [["Y", "4i", 0.034, 0, 0.3802], ["Y", "4i", 0.1034, 0, 0.9228], ["Y", "4i", 0.247, 0, 0.2242], ["Cu", "4i", 0.2532, 0, 0.6004], ["Si", "4i", 0.3694, 0, 0.456], ["Si", "4i", 0.3892, 0, 0.9246], ["Si", "4i", 0.4565, 0, 0.7675]], "relaxed_in": "r²SCAN", "starting_structure": "a calculated one from the Alexandria database"}, "ground_state": {"method": "r²SCAN", "program": "dft", "energy_above_hull_meV_per_atom": 31}, "notes_on_the_results": {"notes": ["By their coarse meshes of k-points, the list's energies can be several meV off.", "Spins are parallel out to 3.49 Å, and opposed in all of the Y2–Y2 pairs at 3.51 Å and in none of the Y2–Y3 pairs at 3.62 Å. The spins form (001) layers 1.9 to 7.0 Å apart, two up and two down. Only some starts reach its moments, and DFT often gives such a metal moments that the real one lacks, so this one's may not be real.", "This is the lowest state found from eight collinear starts. The list's distances and energies, per magnetic atom, are from rougher runs with fewer k-points, on the structure relaxed from parallel spins. With the two compared states relaxed and with the full k-points, this state lies 8.8 meV per magnetic atom below the state without moments. The atoms that count as magnetic here are 2/3 of the Y."]}}